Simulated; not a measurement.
{"material": "SrNiGe2", "space_group": "Cmcm (63)", "method": "Plane-wave PAW DFT in our DFT code, on a perfect, fully ordered crystal, which may really be disordered, or stable only at another pressure or temperature. The main method, r²SCAN, relaxed it at 0 K within its space group, and searched its primitive cell for a lower electronic or magnetic state. Its Fermi surface is in r²SCAN, PBEsol, LAK (the meta-GGA of Lebeda, Aschebrock and Kümmel), HSE06 and r²SCAN with spin–orbit coupling, all from that structure and any moments, with no further search. Spin–orbit coupling is left out unless it's named. The interpolated bands were cut into sheets at a row of energies, for a thermal mean at 295 K, and Chambers's formula was summed over the electrons' semiclassical orbits on them, without magnetic breakdown. Except in any section on phonons, the scattering isn't calculated. Every state is assumed to have either the same mean free path λ or the same relaxation time, whose size then cancels from the weak-field Hall coefficient. In r²SCAN with spin–orbit coupling the sheets are the program's coarser ones, since the run with the usual ones failed. The Hall tensors for assumed scattering in r²SCAN with spin–orbit coupling, at 295 K, and any bands' parts of them, come instead from further runs, in which our own code summed the weak-field limit of Chambers's formula over the sheets' triangles, with no orbits. Those sheets were cut at the usual accuracy, though in r²SCAN with spin–orbit coupling without the program's optional refinement.", "definitions": "The Hall tensor R is that of E = (R B) × J, and is negative for electrons. Its mean is a third of its trace. The Hall density is 1/|eR|, from that mean, and counts the carriers only for a single round pocket. ρλ is the resistivity times an equal path, and its mean is that of the mean conductivity. The Hall mobility is the size of the mean R over the mean resistivity, so in an anisotropic metal it mixes directions. It's left out where the anisotropy is extreme, or puts it above the mobility for every choice of axes. The ballistic conductance is per area of the named plane. x lies along a, y in the plane of a and b, and z at right angles to both.", "tests": "Our tests, as shares of a Hall tensor's largest component (or of 0.5e-10 m³/C, if that is more), for assumed scattering: in the main method, finer meshes and sheets moved about 4,000 metals' tensors at 0 K by a median 0.3%, about one in 100 by over 10%, and the worst by 56%. Our own sum over the triangles stands in for the orbits where the usual sheets failed, where ρλ differs over tenfold between directions, or where the tensors at 0 and 295 K lie very far apart. In PBEsol, VASP with BoltzTraP2 repeated 131 cells of up to 8 atoms within a median 2.5% for equal paths and 5% for equal times, though a tenth were over about 20% off, and the worst 73%. The finer settings moved the mean transverse magnetoresistance at 100 T nm by a median 0.3% of itself and up to 20%, where it's over 0.001%. HSE06's k-mesh is twice as coarse as the others', and neither it nor the phonons' meshes were tested.", "lab_check": "Our Hall coefficients missed their lab check, which was fixed beforehand for equal paths. In 15 nonmagnetic compounds at room temperature, two of them silicides and none an aluminide, the main method's differed from the measured ones by a median 59%, with one sign wrong, and 5 of 14 elements' signs were wrong too. For equal times the compounds' differed by 57%, with no sign wrong. With the phonons' own scattering they differed by 39%, with no sign wrong, in the 14 that gave a value. Most of the measurements are of films or were read off figures, and three doubtful ones were left out. Other studies of three of our worst misses, which we looked for only afterwards, differ from those used by up to tenfold and lie nearer to ours, so these figures may overstate our errors up to twofold.", "series": ["Crystals in Cmcm with 2+2 Ge, 2 Ni and 2 X in the primitive cell: Hall coefficients"], "doubts": ["Some of these results are doubtful; see the notes after them."], "with_the_phonons'_scattering": "Its phonons weren't calculated, so its stability is unchecked too.", "Hall_coefficient_at_295_K_for_assumed_scattering_1e-10_m3_C": {"r²SCAN": {"equal_mean_free_paths": {"field along a": 2.46, "field along b": -0.389, "field along c": 0.69, "mean": 0.92}, "equal_relaxation_times": {"field along a": 3.34, "field along b": 0.43, "field along c": 0.32, "mean": 1.36}}, "PBEsol": {"equal_mean_free_paths": {"field along a": 2.99, "field along b": -0.124, "field along c": 0.791, "mean": 1.22}, "equal_relaxation_times": {"field along a": 4.08, "field along b": 0.585, "field along c": 0.459, "mean": 1.71}}, "LAK": {"equal_mean_free_paths": {"field along a": 2.33, "field along b": -0.15, "field along c": -0.196, "mean": 0.661}, "equal_relaxation_times": {"field along a": 3.12, "field along b": 0.757, "field along c": -0.109, "mean": 1.26}}, "HSE06": {"equal_mean_free_paths": {"field along a": 3.19, "field along b": -0.351, "field along c": 0.673, "mean": 1.17}, "equal_relaxation_times": {"field along a": 3.22, "field along b": 0.679, "field along c": 0.797, "mean": 1.57}}, "r²SCAN with spin–orbit coupling": {"equal_mean_free_paths": {"field along a": 2.45, "field along b": -0.408, "field along c": 0.88, "mean": 0.973}, "equal_relaxation_times": {"field along a": 3.36, "field along b": 0.397, "field along c": 0.45, "mean": 1.4}}}, "its_mean_for_equal_paths": {"sign": "All 5 methods with a value have it positive, though they share that assumption.", "range_across_methods_1e-10_m3_C": 0.559, "as_percent_of_their_mean_size": 57.0}, "from_that_mean": {"r²SCAN": {"sign": "as of holes", "Hall_density_1e22_per_cm3": 6.78, "Hall_density_per_atom": 1.34, "Hall_mobility_for_each_nm_of_path_cm2_V_s": 0.668}, "PBEsol": {"sign": "as of holes", "Hall_density_1e22_per_cm3": 5.13, "Hall_density_per_atom": 1.01, "Hall_mobility_for_each_nm_of_path_cm2_V_s": 0.91}, "LAK": {"sign": "as of holes", "Hall_density_1e22_per_cm3": 9.44, "Hall_density_per_atom": 1.86, "Hall_mobility_for_each_nm_of_path_cm2_V_s": 0.472}, "HSE06": {"sign": "as of holes", "Hall_density_1e22_per_cm3": 5.33, "Hall_density_per_atom": 1.05, "Hall_mobility_for_each_nm_of_path_cm2_V_s": 0.818}, "r²SCAN with spin–orbit coupling": {"sign": "as of holes", "Hall_density_1e22_per_cm3": 6.42, "Hall_density_per_atom": 1.27, "Hall_mobility_for_each_nm_of_path_cm2_V_s": 0.702}}, "by_band_in_r²SCAN_for_equal_paths": {"about": "The bands near the Fermi level, upwards in energy, but for those with next to no part. Two that a screw axis sticks together on a face of the zone count as one.", "bands": [{"percent_of_the_conductivity": 61.1, "part_of_the_mean_Hall_coefficient_1e-10_m3_C": 1.77}, {"percent_of_the_conductivity": 38.9, "part_of_the_mean_Hall_coefficient_1e-10_m3_C": -0.853}]}, "magnetoresistance": {"about": "The rise of the resistivity in a field, in % and to no finer than 0.001, for equal paths. It depends only on the field times the path. A mean is over fields and currents along x, y and z. These values have no lab check.", "transverse_mean": {"r²SCAN": {"100 T nm": 1.9, "1000 T nm": 51.0}, "PBEsol": {"100 T nm": 2.0, "1000 T nm": 56.0}, "LAK": {"100 T nm": 1.8, "1000 T nm": 47.0}, "HSE06": {"100 T nm": 1.6, "1000 T nm": 40.0}, "r²SCAN with spin–orbit coupling": {"100 T nm": 1.8, "1000 T nm": 51.0}}, "longitudinal_mean": {"r²SCAN": {"100 T nm": 0.84, "1000 T nm": 17.0}, "PBEsol": {"100 T nm": 0.96, "1000 T nm": 20.0}, "LAK": {"100 T nm": 0.69, "1000 T nm": 16.0}, "HSE06": {"100 T nm": 0.6, "1000 T nm": 13.0}, "r²SCAN with spin–orbit coupling": {"100 T nm": 0.78, "1000 T nm": 17.0}}, "in_r²SCAN_at_100_T_nm": {"field along x": {"current along x": 0.69, "current along y": 4.7, "current along z": 0.83}, "field along y": {"current along x": 0.97, "current along y": 1.6, "current along z": 0.68}, "field along z": {"current along x": 0.92, "current along y": 3.1, "current along z": 0.28}}}, "Fermi_surface": {"r²SCAN": {"rho_lambda_1e-16_ohm_m2": {"along a": 13.5, "along b": 23.7, "along c": 9.84, "mean": 13.8}, "mean_speed_1e5_m_s": 5.82, "ballistic_conductance_1e15_S_m2": {"(001)": 0.679, "(100)": 0.549, "(010)": 0.373, "(110)": 0.545, "(101)": 0.609, "(011)": 0.667, "(111)": 0.603}}, "PBEsol": {"rho_lambda_1e-16_ohm_m2": {"along a": 13.1, "along b": 24.0, "along c": 9.41, "mean": 13.4}, "mean_speed_1e5_m_s": 5.53, "ballistic_conductance_1e15_S_m2": {"(001)": 0.705, "(100)": 0.566, "(010)": 0.377, "(110)": 0.56, "(101)": 0.631, "(011)": 0.692, "(111)": 0.626}}, "LAK": {"rho_lambda_1e-16_ohm_m2": {"along a": 13.9, "along b": 23.2, "along c": 10.1, "mean": 14.0}, "mean_speed_1e5_m_s": 5.91, "ballistic_conductance_1e15_S_m2": {"(001)": 0.661, "(100)": 0.54, "(010)": 0.376, "(110)": 0.536, "(101)": 0.595, "(011)": 0.65, "(111)": 0.589}}, "HSE06": {"rho_lambda_1e-16_ohm_m2": {"along a": 14.8, "along b": 21.2, "along c": 10.6, "mean": 14.3}, "mean_speed_1e5_m_s": 7.38, "ballistic_conductance_1e15_S_m2": {"(001)": 0.639, "(100)": 0.516, "(010)": 0.389, "(110)": 0.515, "(101)": 0.567, "(011)": 0.63, "(111)": 0.563}}, "r²SCAN with spin–orbit coupling": {"rho_lambda_1e-16_ohm_m2": {"along a": 13.6, "along b": 24.1, "along c": 9.86, "mean": 13.8}, "mean_speed_1e5_m_s": 5.77, "ballistic_conductance_1e15_S_m2": {"(001)": 0.676, "(100)": 0.547, "(010)": 0.368, "(110)": 0.543, "(101)": 0.607, "(011)": 0.664, "(111)": 0.602}}}, "at_0_K": {"Hall_coefficient_1e-10_m3_C": {"r²SCAN": {"equal_mean_free_paths": {"field along a": 1.41, "field along b": -0.256, "field along c": 1.38, "mean": 0.844}, "equal_relaxation_times": {"field along a": 3.35, "field along b": 0.385, "field along c": 0.535, "mean": 1.43}}}, "largest_change_of_a_component_with_finer_meshes_and_sheets_in_r²SCAN": {"equal_mean_free_paths": {"1e-10_m3_C": 0.006, "percent_of_the_largest_component": 0.4}, "equal_relaxation_times": {"1e-10_m3_C": 0.01, "percent_of_the_largest_component": 0.3}}}, "copper_calculated_likewise": {"Hall_coefficient_at_295_K_1e-10_m3_C": {"with_the_phonons'_scattering": {"r²SCAN": -0.399, "PBEsol": -0.389, "RPBE": -0.477}, "equal_mean_free_paths": {"r²SCAN": -0.357, "PBEsol": -0.358, "LAK": -0.35, "HSE06": -0.375}, "equal_relaxation_times": {"r²SCAN": -0.452, "PBEsol": -0.453, "LAK": -0.444, "HSE06": -0.472}}, "transverse_magnetoresistance_at_100_T_nm_percent": {"r²SCAN": 0.027, "PBEsol": 0.027, "LAK": 0.027, "HSE06": 0.028}}, "structure_in_r²SCAN": {"conventional_cell": {"lengths_A": [4.4056, 17.1574, 4.1765], "angles_deg": [90.0, 90.0, 90.0]}, "primitive_vectors_A": [[2.2028, -8.5787, 0.0], [2.2028, 8.5787, 0.0], [0.0, 0.0, 4.1765]], "fractional_sites": [["Sr", 0.8922, 0.1078, 0.25], ["Sr", 0.1078, 0.8922, 0.75], ["Ni", 0.6822, 0.3178, 0.25], ["Ni", 0.3178, 0.6822, 0.75], ["Ge", 0.5435, 0.4565, 0.25], ["Ge", 0.4565, 0.5435, 0.75], ["Ge", 0.2506, 0.7494, 0.25], ["Ge", 0.7494, 0.2506, 0.75]]}, "notes_on_the_results": {"doubts": ["In HSE06 the program warned of a possible lower state, with a gap or unpaired spins, though true metals can get that warning too. None was searched for.", "For a field along at least one axis, the Hall coefficient's sign depends on the scattering.", "In r²SCAN its ρλ differs 2.4-fold between directions, so a polycrystal's Hall coefficient can lie far from this mean."]}, "run_times": ["r²SCAN relaxation of the crystal, with a search for lower electronic states, in our DFT code (8 atoms): 263 s on 32 vCPUs (Intel Xeon).", "r²SCAN Fermi sheets at 295 K, with their orbits in a magnetic field, in our DFT code (8 atoms): 466 s on 16 vCPUs (Intel Xeon).", "r²SCAN Fermi sheets at 0 K, with their orbits in a magnetic field, in our DFT code, 2 runs (8 atoms): 33 to 74 s each on 16 vCPUs (AMD EPYC, AMD EPYC 9R45).", "PBEsol Fermi sheets at 295 K, with their orbits in a magnetic field, in our DFT code (8 atoms): 109 s on 16 vCPUs (AMD EPYC).", "LAK Fermi sheets at 295 K, with their orbits in a magnetic field, in our DFT code (8 atoms): 120 s on 16 vCPUs (AMD EPYC).", "HSE06 Fermi sheets at 295 K, with their orbits in a magnetic field, in our DFT code (8 atoms): 491 s on 16 vCPUs (AMD EPYC 9755).", "r²SCAN with spin–orbit coupling Fermi sheets at 295 K, with their orbits in a magnetic field, in our DFT code, in which at least one calculation stopped for want of memory: 110 s on 16 vCPUs (AMD EPYC 9R45).", "r²SCAN with spin–orbit coupling Fermi sheets at 295 K, with their orbits in a magnetic field, in our DFT code (8 atoms): 165 s on 16 vCPUs (Intel Xeon).", "r²SCAN with spin–orbit coupling Fermi sheets at 295 K, for the sum over their triangles, in our DFT code (8 atoms): 252 s on 16 vCPUs (Intel Xeon)."]}